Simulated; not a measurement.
{"material": "amorphous Al₁O₀.₃₃N₀.₇₈ on monolayer WS₂", "family": "amorphous insulators on monolayer channels", "design": {"channel": "WS2", "host": "Al", "guest": null, "share": 0.4, "nitrogen": 0.7}, "what": "band alignment of amorphous Al₁O₀.₃₃N₀.₇₈ and monolayer WS₂, as the mean of 12 stacks", "method": "A stack is periodic, with one perfect trigonal prismatic sheet of 12 formula units between the two faces of a film of the insulator. The film was melted and quenched alone by the learned potential PET-MAD, with every mass set to 25 u, and four hydrogens on each face, which extra anions balance (two H₂O in an oxide). Restraints kept it within 21 Å, the anions apart, and each hydrogen on an anion near its face. That potential, with D3's dispersion, laid the sheet on the film and set the stack's height. Then r²SCAN+rVV10 relaxed its atoms for up to about eight steps at Γ, and r²SCAN at one other k-point lined up the sheet and the film's middle by the potentials at their atoms. The insulator's edges are medians over 6 cells of the glass alone, which PET-MAD quenched and r²SCAN relaxed. They are from PBE0 with 1/ε∞ of exact exchange, in one snapshot of PET-MAD's zero-point and 300 K vibrations. The sheet is cut from the 2H crystal, as r²SCAN+rVV10 relaxes that. Its edges are the free sheet's in HSE06, each moved as spin–orbit coupling moves r²SCAN's. The code is our DFT code, but for the crystal, the spin–orbit shifts and the glass's ε∞, which are VASP's. VASP is version 6.6.1, in our patched build r9 for the channel, and our patched build r10 for the permittivity. Stacks and cells of the glass are tested by their structures, with limits of our own, and those that fail are left out of the means. A stack fails if its film flew apart in the melt, if its film is polarised, if it holds a molecule of N₂, or if it partly crystallised. A cell of the glass fails for either of the last two reasons, and also counts as partly crystallised if neighbouring cations' bond-order vectors q₆ overlap by over 0.5 on average. One with a bond between two anions is also run in r²SCAN on 2×2×2 k-points, and fails unless it has a gap of at least 0.5 eV there. Any that fail several tests are counted under only one. The method's own check against measurements was made without these tests. A film counts as polarised if its ions' formal charges, such as −2 for O, add up to a dipole of over 15 e Å, or if its potential varies by over 1 eV with depth. That potential is r²SCAN's at the atoms, less the bulk glass's, averaged over each of six layers 3 Å deep, and without the part that the two surfaces share in the median of this design's films. PET-MAD gives forces in two ways, as the gradient of its energy and by a quicker direct prediction, which needn't agree with it. The glass alone was quenched with the gradient. The stacks, and the glasses in the method's own check against measurements, were quenched with the direct forces. The optical permittivity is from r²SCAN in VASP.", "check_against_measurements": {"summary": "This method failed its check, against 20 barriers for holes by photoemission on MoS₂ and WS₂ of one or more layers. A change of insulator was 1.31 eV off (root mean square), where 0.5 was allowed and predicting no change gives 1.28. The values were 1.0 eV off, and the worst, one each of TiO₂ and ZnO, 2.5 eV. Three changes of channel on silica were 0.95 eV off, against 0.57. Six conduction edges by internal photoemission were from 0.4 eV too low to 1.4 eV too high. These figures are from before hydrogen was tethered to the anions in the melt. The channel's gap, which the barrier for electrons subtracts, is unchecked, as are the density, the permittivity and the bonds.", "properties": {}}, "caveats": ["A stack has a gap if r²SCAN gives it over 0.3 eV at its one k-point. The others are averaged in, and the mean is unsound if they are the majority.", "By our own rule, a cell is partly crystallised if its cations' strongest Bragg peak is over half a perfect crystal's. Glassy ones have 0.15 to 0.4 of it, and some lie between.", "The hybrid's gaps of these glasses can miss those of real films by about 2 eV either way. Silica's is 9.9 eV against a measured 8.9 (Afanas'ev and Stesmans, 2000).", "The quick quench leaves defects in some films, such as molecules of water, or silicon with under four anions."], "caution": "Some of these results are doubtful; see the notes after them.", "percent_of_stacks_with_a_gap": 100.0, "channel_gap_ev": 2.09, "values": {"electron_barrier_ev": 1.16, "hole_barrier_ev": 0.997, "insulator_gap_ev": 4.247, "density_g_cm3": 3.034, "optical_permittivity": 3.93}, "standard_errors_of_sampling": {"electron_barrier_ev": 0.152, "hole_barrier_ev": 0.141, "insulator_gap_ev": 0.084, "density_g_cm3": 0.021, "optical_permittivity": 0.024}, "standard_deviation_between_stacks_ev": 0.48, "with_the_glass_edges_from": {"r2scan": {"electron_barrier_ev": 0.844, "hole_barrier_ev": -0.122}, "hse06": {"electron_barrier_ev": 0.941, "hole_barrier_ev": 0.555}, "dielectric_dependent_pbe0_at_rest": {"electron_barrier_ev": 1.292, "hole_barrier_ev": 0.971}}, "tests_of_the_structures": {"stacks": {"calculated": 16, "passed": 12, "polarised": 4}, "cells_of_the_glass": {"calculated": 6, "passed": 6}}, "estimate_for_four_sheets": {"how": "No such stack was calculated. Four free sheets' edges are placed by the potentials at their outermost sheet's atoms, in the monolayer's line-up. They are from a 6×6 k-mesh, which can widen the gap by about 0.1 eV.", "electron_barrier_ev": 1.195, "hole_barrier_ev": 1.378, "channel_gap_ev": 1.674}, "definitions": "The barrier for holes is the channel's valence edge less the insulator's, and that for electrons is the insulator's conduction edge less the channel's. By our own rule, the glass's valence edge passes over one filled level for every 20 anions, which in oxides usually puts it 0.2 to 0.7 eV under the highest, and with nitrogen can put it further. Its conduction edge passes over up to as many empty levels that are spread over fewer than ten atoms.", "notes_on_the_results": {"caveats": ["The barriers rest on the dipoles of the film's faces, which the potential and the assumed amount of hydrogen set, and the standard errors leave that out. The potential feels no long-range field, and nothing keeps a film unpolarised. So a stack's barriers are for the film's middle, between faces whose own can differ by up to 1 eV in the stacks that count. An insulator that is grown on a sheet may meet it quite differently, and its screening of the sheet's gap isn't included."]}, "run_times": ["r²SCAN and HSE06 on the channel in our DFT code, 2 runs (3 to 12 atoms): 22 to 28 s each on 16 vCPUs (AMD EPYC, Intel Xeon).", "melt and quench of the film with PET-MAD, 16 runs (163 atoms): 945 to 3,179 s each on 4 vCPUs (AMD EPYC, Intel Xeon).", "relaxation of the sheet on the film with PET-MAD and D3, 16 runs (199 atoms): 283 to 2,265 s each on 4 vCPUs (AMD EPYC, Intel Xeon).", "r²SCAN+rVV10 relaxation of the stack in our DFT code, 16 runs (199 atoms): 60 to 195 s each on 16 vCPUs (AMD EPYC, Intel Xeon).", "melt, quench and vibrations of the glass with PET-MAD, on its energy's gradient, 6 runs (135 atoms): 4,483 to 4,625 s each on 4 vCPUs (AMD EPYC).", "r²SCAN relaxation of the glass in our DFT code, 6 runs (135 atoms): 66 to 176 s each on 16 vCPUs (AMD EPYC).", "levels of the glass in our DFT code, once with HSE06 and twice with dielectric-dependent PBE0, 6 runs (135 atoms): 134 to 224 s each on 16 vCPUs (AMD EPYC, Intel Xeon)."]}